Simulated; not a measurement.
{"formula": "Cs2NiF5", "space_group": "P4/mmm", "property": "relaxed structure and formation energy", "method": {"name": "r²SCAN+U (U = 2.4 eV on Ni)", "program": "dft", "known_error": "On oxides and halides with a U in our tests, it missed measured formation enthalpies by 0.03 eV per atom and volumes by 1% on average. Its competing phases and elements may have used any of our builds. Put on one zero, their energies agreed within 0.13 meV per atom in nine of ten, but about one magnetic run in fifty ended in another state."}, "notes": ["A learned potential took the relaxation's first steps, and DFT finished it. No distortion of lower symmetry was looked for, except any that an order of spins or orbitals brings, so the crystal may be unstable against one.", "The hull is built from a list of measured and predicted phases of these elements, in the same method. Most of those were relaxed by a learned potential and then loosely by DFT, which in a few left the potential's cell as it was.", "The energies of the metals with a U, and of O₂, F₂ and Cl₂, each have a shift that is fitted to measured formation enthalpies.", "In our tests on fluorides of Cr and Co, the method favoured the metal's higher valence by about 0.2 eV per metal atom, which bears on the energy above the hull.", "A label such as F1 counts that element's sites, in the structure's order.", "The formation energy is relative to bcc Cs, Ni's fitted energy and F₂'s fitted energy.", "Our list of phases has no other structure of this formula, so none was compared.", "Its gap is called direct or indirect in the zone of the magnetic cell, which is twice as large as the crystal's primitive cell and folds its bands.", "In our tests on five chlorides and bromides, the gap in r²SCAN with a U was up to 1.5 eV too narrow. We have tested no fluoride, whose gap may be several eV too narrow.", "r²SCAN+U can choose the wrong magnetic order, or give one to a crystal that really has none."], "caution": "Some of these results are doubtful; see the notes after them.", "values": {"formation_energy_eV_per_atom": -2.569, "energy_above_hull_meV_per_atom": 0, "band_gap_eV": 1.9, "gap_is_direct": false, "least_direct_gap_eV": 1.93, "density_g_per_cm3": 4.17, "volume_Å3_per_atom": 20.87, "magnetic_order": "antiferromagnetic", "kind_of_order_is_decided_in_this_method": true, "net_moment_μB_per_formula_unit": 0.0, "dimensions_of_bonding": 3, "is_polar": false, "nearest_neighbours_Å": {"Ni–F": 1.82, "Cs–F": 3.08}, "neighbours": {"Cs": "10 F (8 at 3.08 and 2 at 3.19 Å)", "Ni": "6 F (4 at 1.82 and 2 at 2.05 Å) [NiF₆ octahedron, uneven bonds]", "F1": "2 Ni at 2.05 Å (180° apart) and 4 Cs at 3.19 Å", "F2": "1 Ni at 1.82 Å and 4 Cs at 3.08 Å"}, "shortest_distances_of_other_pairs_Å": {"Cs–Ni": 3.79}, "lowest_mixture_of_other_formulas": [{"formula": "Cs2NiF6", "space_group": "Fm-3m", "share_of_atoms": 0.422, "formation_energy_eV_per_atom": -2.425, "structure_is_from": "the Materials Project"}, {"formula": "Cs7Ni4F15", "space_group": "P2_1/c", "share_of_atoms": 0.406, "formation_energy_eV_per_atom": -2.707, "structure_is_from": "the Materials Project"}, {"formula": "Cs3NiF7", "space_group": "P4/mbm", "share_of_atoms": 0.172, "formation_energy_eV_per_atom": -2.508, "structure_is_from": "the Materials Project"}], "energy_above_that_mixture_meV_per_atom": -15}, "structure": {"cell": {"a": 6.375, "c": 4.108}, "sites": [["Cs", "2e", 0, 0.5, 0.5], ["Ni", "1a", 0, 0, 0], ["F", "1b", 0, 0, 0.5], ["F", "4j", 0.2015, 0.2015, 0]], "relaxed_in": "r²SCAN+U (U = 2.4 eV on Ni)", "before_relaxation": {"source": "a calculated one, made by putting other elements into a structure from the Materials Project or the Crystallography Open Database and relaxing it with the learned potential PET-OMat", "space_group": "P4/mmm", "cell": {"a": 6.471, "c": 4.163}, "sites": [["Cs", "2e", 0, 0.5, 0.5], ["Ni", "1a", 0, 0, 0], ["F", "1b", 0, 0, 0.5], ["F", "4j", 0.2013, 0.2013, 0]]}}, "notes_on_the_results": {"notes": ["Through its 6 F, Ni shares corners with 2 Ni (Ni–F–Ni 180°). That count leaves out Cs.", "The relaxed crystal is itself among the listed phases, one built by analogy with a form of Cs₂MnF₅.", "Occupations of the d shells' natural orbitals, out of 1 for each spin, with U = 2.4 eV on Ni: Ni, majority 1.00 × 3, 0.99, 0.47 and minority 1.00 × 3, 0.32, 0.19.", "The electrons with a U may settle in several states, and this is the lowest that a search found in this cell."]}, "run_times": {"relaxation_and_ground_state": ["r²SCAN+U single point, 16 runs: from 6 s (8 atoms, 54 k-points, spin-polarised) to 49 s (16 atoms, 5×5×5 k-mesh, spin-polarised) on 4 vCPUs, summing to 3.5 min.", "r²SCAN+U search for the lowest filling of the orbitals, 3 runs (spin-polarised, light settings): from 22 s to 46 s (both of those: 8 atoms, 16 k-points) on 4 vCPUs (Intel Xeon), summing to 93 s.", "r²SCAN+U relaxation (8 atoms, 54 k-points, spin-polarised, 4 steps): 13 s on 4 vCPUs (AMD EPYC).", "r²SCAN+U relaxation (16 atoms, 3×3×3 k-mesh, spin-polarised, 5 steps): 10 s on 16 vCPUs (AMD EPYC).", "r²SCAN+U single point with band energies, 2 runs (16 atoms, 5×5×5 k-mesh, spin-polarised): 11 s (bands at 37 k-points) and 14 s (bands at 31 k-points) on 16 vCPUs (AMD EPYC).", "Together these used 30 vCPU-minutes."]}}